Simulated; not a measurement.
{"formula": "Sc10Ge3Sb3", "space_group": "P-62m", "property": "Bader charges", "method": {"name": "r²SCAN, with Bader's analysis of the density", "program": "our DFT code", "known_error": "In our tests on over 100 crystals, our DFT code's and VASP's mean charges of an element differed by 0.01 e in the median, and by about 0.3 e at most, in perchlorates, where our DFT code's match a calculation with all the electrons."}, "notes": ["Sites are numbered by element in the order of the structure's list, and are given only where an element's atoms differ by 0.05 e or more.", "A Bader charge is not an oxidation state: in a salt it's usually smaller, and in an alloy it also counts how the atoms share the space.", "Our own script averages the atoms' charges, and gives any maximum of the density on a bond between two like atoms of a non-metal or metalloid to those atoms.", "Electrons between the atoms, as in an electride, count as an atom's unless the density has a maximum there.", "The values leave out spin–orbit coupling."], "structure": {"cell": {"a": 8.188, "c": 5.923}, "sites": [["Sc", "3f", 0.2435, 0, 0], ["Sc", "3g", 0.7585, 0, 0.5], ["Sc", "4h", "1/3", "2/3", 0.2406], ["Ge", "3f", 0.6134, 0, 0], ["Sb", "3g", 0.3937, 0, 0.5]], "relaxed_in": "r²SCAN", "starting_structure": "a calculated one from the Alexandria database"}, "values": {"mean_charges_e": {"Sc": 1.3, "Ge": -2.24, "Sb": -2.09}, "charges_of_unlike_sites_e": {"Sc1": 1.32, "Sc2": 1.19, "Sc3": 1.36}, "mean_basin_volumes_Å3": {"Sc": 13.9, "Ge": 32.5, "Sb": 35.7}}, "ground_state": {"method": "r²SCAN", "program": "our DFT code", "energy_above_hull_meV_per_atom": 30, "magnetic_order": "none"}, "run_times": {"this_property": ["Our DFT code, r²SCAN single point with Bader charges (16 atoms, 324 k-points): 44 s on 4 vCPUs (AMD EPYC)."]}}